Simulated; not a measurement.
{"formula": "AlVO4", "space_group": "I-4", "property": "relaxed structure and formation energy", "method": {"name": "r²SCAN", "program": "dft", "known_error": "On oxides and halides in our tests, it missed measured formation enthalpies by 0.07 eV per atom and volumes by 1% on average. Its competing phases and elements may have used any of our builds. Put on one zero, their energies agreed within 0.13 meV per atom in nine of ten, but about one magnetic run in fifty ended in another state."}, "notes": ["The hull is built from a list of measured and predicted phases of these elements, in the same method. Most of those were relaxed by a learned potential and then loosely by DFT, which in a few left the potential's cell as it was.", "In our tests the cohesive energies of 22 transition metals missed by 0.4 eV per atom on average, and a compound carries its elements' errors in proportion.", "The formation energy is relative to fcc Al, bcc V and O₂ molecules.", "In our tests on thirteen oxides of pentavalent V, the gap in r²SCAN was from 13% narrower than the measured one to 30% wider, and more often wider."], "caution": "Some of these results are doubtful; see the notes after them.", "values": {"formation_energy_eV_per_atom": -2.818, "energy_above_hull_meV_per_atom": 40, "cohesive_energy_eV_per_atom": 6.09, "band_gap_eV": 3.82, "gap_is_direct": false, "least_direct_gap_eV": 3.96, "density_g_per_cm3": 1.93, "volume_Å3_per_atom": 20.35, "magnetic_order": "none", "dimensions_of_bonding": 3, "is_polar": false, "nearest_neighbours_Å": {"V–O": 1.7, "Al–O": 1.75}, "neighbours": {"Al": "4 O at 1.75 Å [AlO₄ tetrahedron]", "V": "4 O at 1.70 Å [VO₄ tetrahedron]", "O": "1 V at 1.70 Å and 1 Al at 1.75 Å (V–O–Al 164°)"}, "shortest_distances_of_other_pairs_Å": {"Al–V": 3.41}, "lowest_mixture_of_other_formulas": [{"formula": "V2O5", "space_group": "P4/n", "share_of_atoms": 0.583, "formation_energy_eV_per_atom": -2.478, "structure_is_from": "our own calculations"}, {"formula": "Al2O3", "space_group": "R-3c", "share_of_atoms": 0.417, "formation_energy_eV_per_atom": -3.308, "structure_is_from": "the Materials Project"}], "energy_above_that_mixture_meV_per_atom": 6}, "structure": {"cell": {"a": 5.547, "c": 7.937}, "sites": [["Al", "2a", 0, 0, 0], ["V", "2c", 0, 0.5, 0.25], ["O", "8g", 0.0438, 0.2536, 0.1267]], "relaxed_in": "r²SCAN", "before_relaxation": {"source": "a calculated one from the Open Quantum Materials Database", "space_group": "I-4", "cell": {"a": 5.121, "c": 7.796}, "sites": [["Al", "2a", 0, 0, 0], ["V", "2c", 0, 0.5, 0.25], ["O", "8g", 0.1294, 0.2536, 0.1255]]}}, "notes_on_the_results": {"notes": ["DFT reaches this structure both by itself and after a learned potential has taken the relaxation's first steps. No distortion of lower symmetry was looked for, except any that an order of spins or orbitals brings, so the crystal may be unstable against one.", "The crystal's relaxation moved far from the starting structure.", "Through its 4 O, Al shares corners with 4 V. Through its 4 O, V shares corners with 4 Al.", "The crystal lies 40 meV per atom above another structure of this formula, one from the Materials Project in space group P-1. That structure has a formation energy of −2.858 eV per atom and 11.8 Å³ per atom, and is listed with 36 atoms in its primitive cell. On its own mesh of k-points, that structure's gap is 3.5 eV in r²SCAN. The Materials Project or the COD lists a sample in that space group.", "The V₂O₅ in the mixture lies 12 meV per atom below a measured form, which is in space group Pmmn (COD 2020756).", "No moments survive from a start with parallel spins.", "The band gap is indirect, from Γ to the zone-boundary point k = (0, 0, 1). The least direct gap lies at Γ. Here k is in the reciprocal axes of the conventional cell."]}, "run_times": {"relaxation_and_ground_state": ["The learned potential PET-OMat, first guess at the structure, which DFT may not use (6 atoms): 10 s on 4 vCPUs (AMD EPYC).", "r²SCAN single point, 3 runs (6 atoms): from 12 s (5×5×5 k-mesh, spin-polarised) to 13 s (4×4×4 k-mesh, spin-polarised) on 4 vCPUs (AMD EPYC), summing to 37 s.", "r²SCAN relaxation, 4 runs (6 atoms): from 6 s (4×4×4 k-mesh, 2 steps) to 16 s (4×4×4 k-mesh, 13 steps) on 4 vCPUs (AMD EPYC), summing to 45 s.", "r²SCAN single point with band energies, 2 runs (6 atoms, 4×4×4 k-mesh): 9 s (bands at 21 k-points) and 11 s (bands at 80 k-points) on 4 vCPUs (AMD EPYC).", "Together these used 7.5 vCPU-minutes."]}}